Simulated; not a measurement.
{"material": "amorphous SiO₂/largely crystalline HfO₂ with an oxide layer of 50% Ce and 50% Sc", "family": "dipole layers between amorphous silica and largely crystalline hafnia", "design": {"dopant": "Sc", "codopant": "Ce", "share": 50}, "added_cations_1e14_per_cm2": {"Ce": 3.63, "Sc": 3.63}, "method": "Learned potentials made this structure. NEP89 quenched the two films, and PET-MAD relaxed them, and then, with every mass set to 25 u, melted the middle of the stack at 5000 K, held it at 3200 K for 4.5 ps, cooled it to 1400 K in 9 ps and then to 100 K, and relaxed it. r²SCAN at 500 eV (PAW, Γ point, dipole correction) then relaxed it for up to 12 steps, towards 0.12 eV/Å. Atoms tagged 0 stayed where the potentials put them, and those tagged 2 moved as one body. The undoped stacks' and crystalline oxides' values were calculated beforehand in the DFT code, with the same PAW files. A threshold shift is the vacuum step of a blank, which is the same stack with a layer of HfO₂, less this stack's.", "check_against_measurements": "This method missed its check: for six elements, differences between mean shifts were 0.32 V off, where 0.25 was allowed and predicting no change gives 0.44. That supports a large change's direction, and not its size. The other quantities are unchecked. No measured shift was compared for Ce. Measured with Sc alone, in other stacks: −0.05 V for a whole film of its oxide, with fixed charge taken out (Adachi et al., ECS Transactions 11(4), 157, 2007).", "limits": "There is no silicon channel, gate metal or fixed charge, and the layer was put at the interface by hand. The potentials have no explicit long-range electrostatics. PET-MAD's energies favour large dipoles more than r²SCAN's do, so it probably exaggerates differences between layers. The slab's free faces can set its gap. The melt's height is fixed by an assumed volume for each oxide, which the added thickness mostly repeats.", "note": "This is one small glass. Its step scatters from glass to glass by 0.6 to 1.2 V, depending on the layer, so only the mean of many is a prediction. A state's shares are as the DFT code divides it among the atoms, and another division would give other shares.", "zero_of_the_shifts": "The blank only adds HfO₂ to HfO₂, which should shift nothing, yet its vacuum step lies 0.26 ± 0.05 V from that of the stack with no layer, for an unknown cause. So the zero of these shifts is unsure by about that much, and those from the blank were mostly more negative than the measured ones.", "threshold_shift_of_all_cells_V": {"mean": -0.417, "standard_error": 0.062, "cells": 126, "mean_from_the_stack_with_no_layer": -0.152}, "r2SCAN": {"vacuum_step_hafnia_less_silica_eV": -1.485, "slab_gap_eV": 1.588, "highest_filled_state_shares": {"Si": 0.01, "O": 0.94, "Hf": 0.04, "Sc": 0.0, "Ce": 0.01}, "lowest_empty_state_shares": {"Si": 0.0, "O": 0.04, "Hf": 0.0, "Sc": 0.0, "Ce": 0.95}, "threshold_shift_V": 0.092, "largest_force_left_eV_per_angstrom": 0.109, "dopants": {"Ce": {"effective_coordination_number": 4.5, "oxygen_bond_angstrom": 2.191, "share_of_its_oxygens_on_Si": 0.17, "share_of_its_oxygens_on_Hf": 0.72}, "Sc": {"effective_coordination_number": 4.53, "oxygen_bond_angstrom": 2.036, "share_of_its_oxygens_on_Si": 0.44, "share_of_its_oxygens_on_Hf": 0.5}}, "Si_O_Si_bridges": 43, "oxygens_on_one_Si": 10, "O_O_bonds": 0}, "structure_from_the_learned_potentials": {"cell_angstrom": [10.5, 10.5, 29.0], "elements": "Si O O O O O O O O O Si Si O Si O O O O O Si O O Si Si Si O O Si O O O O O Si Si Si Si O O O Si O Si O O Si O Si O O O O O O O Si Si O O Si O Si Si O O Si O O O O O Si Hf Hf O Hf Hf O O O Hf O Hf O O O O O O O O O O O Hf Hf O O O O O O O O O O O Hf O O O Hf O Hf Hf O Hf O O Hf O Hf Hf O O Hf O O Hf O O Hf Hf O Hf O O O Hf O Hf O O Hf Sc Ce O Ce O O O O Ce O O Sc O Sc Ce O Sc O O O O O", "tags": "0100100000001111101000011001101000111101010101101010101100100110000111101112121222122222222111221122211212211212121112121222111221112121111212211111111111111111111111", "positions_angstrom": [[1.001, 0.464, 6.283], [0.595, 9.624, 10.325], [0.733, 9.462, 5.656], [10.414, 1.648, 5.941], [5.187, 8.33, 12.259], [9.079, 9.995, 8.62], [3.467, 5.588, 7.495], [7.79, 6.24, 5.295], [2.524, 7.428, 5.67], [0.857, 7.606, 7.608], [3.625, 1.691, 6.746], [9.263, 5.832, 5.878], [0.719, 3.179, 11.758], [3.805, 8.849, 12.988], [5.246, 1.876, 12.329], [7.191, 6.458, 11.877], [3.361, 8.207, 14.41], [1.061, 4.887, 7.844], [0.84, 10.258, 12.968], [0.24, 6.236, 8.238], [2.949, 3.075, 7.233], [9.174, 3.035, 7.974], [0.988, 7.881, 6.005], [8.064, 5.21, 11.384], [2.996, 4.916, 12.963], [4.939, 6.402, 5.347], [7.831, 2.153, 5.917], [1.444, 2.584, 10.471], [0.381, 6.376, 9.839], [4.55, 7.909, 7.427], [3.681, 3.834, 11.901], [6.599, 3.22, 7.974], [0.977, 0.293, 7.889], [2.572, 4.368, 8.107], [4.068, 2.403, 11.306], [0.047, 0.12, 9.183], [0.434, 6.26, 11.48], [7.241, 9.135, 10.505], [10.41, 6.859, 5.285], [4.158, 10.371, 13.51], [3.802, 6.824, 6.462], [4.857, 2.087, 9.922], [9.294, 2.764, 6.351], [7.991, 4.808, 9.778], [5.089, 1.95, 6.079], [5.688, 8.612, 10.745], [1.829, 5.699, 12.097], [7.906, 3.385, 8.952], [2.325, 3.677, 9.589], [3.947, 0.714, 7.98], [6.784, 0.732, 13.806], [9.305, 6.053, 7.502], [0.292, 1.618, 9.821], [6.349, 5.993, 7.457], [2.39, 4.262, 14.33], [5.191, 1.072, 13.767], [7.565, 9.588, 8.951], [6.233, 4.165, 5.52], [0.265, 7.762, 12.089], [6.339, 5.727, 5.85], [6.504, 0.295, 8.725], [4.996, 0.614, 9.206], [1.061, 9.14, 11.81], [2.498, 0.951, 5.835], [7.126, 8.416, 7.932], [6.422, 2.822, 6.388], [9.533, 4.225, 5.625], [9.618, 5.406, 11.846], [5.526, 7.336, 9.741], [2.656, 8.809, 11.859], [4.723, 9.867, 10.227], [5.906, 7.376, 8.162], [1.811, 3.204, 19.388], [8.911, 2.973, 19.616], [1.604, 9.721, 18.132], [8.701, 7.072, 23.286], [5.111, 8.051, 19.56], [1.697, 8.326, 21.702], [3.464, 9.599, 20.052], [1.7, 0.351, 21.896], [3.45, 9.738, 22.186], [5.199, 8.326, 21.704], [8.481, 0.457, 15.043], [10.453, 5.922, 23.71], [3.45, 3.115, 23.657], [8.7, 5.599, 21.9], [10.45, 8.362, 23.658], [5.198, 3.076, 21.7], [6.946, 3.114, 23.656], [6.949, 8.364, 23.661], [3.451, 0.675, 23.71], [2.368, 2.074, 17.535], [3.486, 4.294, 20.077], [5.078, 9.477, 18.074], [3.45, 4.487, 22.186], [10.45, 9.737, 22.188], [9.341, 9.188, 14.688], [6.471, 7.274, 14.881], [10.45, 3.114, 23.655], [6.949, 0.675, 23.715], [1.7, 3.077, 21.701], [6.939, 9.431, 19.932], [6.73, 4.574, 15.133], [3.45, 5.924, 23.713], [0.12, 7.019, 19.155], [8.699, 8.326, 21.704], [5.202, 0.351, 21.896], [6.964, 0.017, 18.068], [3.329, 7.161, 19.337], [5.199, 5.601, 21.897], [10.469, 4.323, 19.988], [6.949, 9.737, 22.19], [5.371, 4.193, 17.977], [1.701, 7.071, 23.284], [6.85, 5.508, 18.545], [5.428, 1.492, 18.261], [4.982, 3.027, 19.627], [8.699, 0.35, 21.901], [1.534, 1.672, 14.82], [5.2, 1.822, 23.284], [1.649, 4.555, 17.848], [8.7, 1.822, 23.285], [5.199, 7.072, 23.286], [6.948, 5.925, 23.71], [10.332, 6.746, 16.214], [3.445, 0.375, 18.325], [10.396, 3.947, 16.131], [10.45, 0.674, 23.711], [1.701, 1.824, 23.284], [10.335, 9.433, 20.099], [6.913, 3.994, 20.076], [1.699, 8.22, 19.586], [6.948, 4.488, 22.185], [8.284, 1.179, 19.076], [10.451, 4.488, 22.185], [10.219, 0.456, 16.367], [3.348, 1.788, 19.809], [6.886, 6.849, 20.015], [8.74, 8.014, 19.574], [1.702, 5.602, 21.894], [10.25, 5.351, 17.649], [3.446, 8.365, 23.656], [8.699, 3.076, 21.702], [1.705, 3.367, 15.998], [7.559, 2.119, 12.12], [5.014, 8.325, 16.011], [5.617, 6.993, 17.741], [8.522, 7.714, 15.876], [4.276, 5.8, 13.354], [8.727, 9.244, 17.977], [9.125, 1.637, 13.487], [8.469, 4.168, 18.04], [1.492, 10.063, 15.492], [0.201, 1.921, 19.314], [6.956, 9.565, 16.145], [10.198, 0.207, 18.434], [7.882, 2.302, 10.202], [0.57, 1.761, 13.093], [6.182, 3.049, 16.24], [7.397, 4.033, 12.348], [6.207, 5.771, 13.489], [8.418, 6.645, 17.937], [4.749, 2.01, 14.977], [2.636, 1.603, 11.145], [7.629, 1.474, 16.553], [3.398, 10.178, 16.303]]}, "structure_after_r2SCAN": {"cell_angstrom": [10.5, 10.5, 29.0], "elements": "Si O O O O O O O O O Si Si O Si O O O O O Si O O Si Si Si O O Si O O O O O Si Si Si Si O O O Si O Si O O Si O Si O O O O O O O Si Si O O Si O Si Si O O Si O O O O O Si Hf Hf O Hf Hf O O O Hf O Hf O O O O O O O O O O O Hf Hf O O O O O O O O O O O Hf O O O Hf O Hf Hf O Hf O O Hf O Hf Hf O O Hf O O Hf O O Hf Hf O Hf O O O Hf O Hf O O Hf Sc Ce O Ce O O O O Ce O O Sc O Sc Ce O Sc O O O O O", "tags": "0100100000001111101000011001101000111101010101101010101100100110000111101112121222122222222111221122211212211212121112121222111221112121111212211111111111111111111111", "positions_angstrom": [[1.001, 0.464, 6.283], [0.551, 9.575, 10.267], [0.733, 9.462, 5.656], [10.414, 1.648, 5.941], [5.141, 8.324, 12.226], [9.079, 9.995, 8.62], [3.467, 5.588, 7.495], [7.79, 6.24, 5.295], [2.524, 7.428, 5.67], [0.857, 7.606, 7.608], [3.625, 1.691, 6.746], [9.263, 5.832, 5.878], [0.68, 3.225, 11.696], [3.712, 8.841, 12.842], [5.179, 1.914, 12.252], [7.16, 6.461, 11.814], [3.215, 8.228, 14.257], [1.061, 4.887, 7.844], [0.825, 10.213, 12.876], [0.24, 6.236, 8.238], [2.949, 3.075, 7.233], [9.174, 3.035, 7.974], [0.988, 7.881, 6.005], [8.033, 5.203, 11.354], [2.951, 4.94, 12.882], [4.939, 6.402, 5.347], [7.831, 2.153, 5.917], [1.412, 2.6, 10.431], [0.319, 6.371, 9.836], [4.55, 7.909, 7.427], [3.683, 3.898, 11.814], [6.599, 3.22, 7.974], [0.977, 0.293, 7.889], [2.572, 4.368, 8.107], [4.02, 2.455, 11.222], [0.031, 0.111, 9.161], [0.37, 6.24, 11.463], [7.234, 9.141, 10.507], [10.41, 6.859, 5.285], [4.017, 10.382, 13.327], [3.802, 6.824, 6.462], [4.837, 2.124, 9.864], [9.294, 2.764, 6.351], [7.993, 4.809, 9.756], [5.089, 1.95, 6.079], [5.68, 8.625, 10.727], [1.787, 5.712, 12.032], [7.906, 3.385, 8.952], [2.32, 3.673, 9.576], [3.947, 0.714, 7.98], [6.643, 0.672, 13.679], [9.305, 6.053, 7.502], [0.261, 1.588, 9.847], [6.349, 5.993, 7.457], [2.351, 4.248, 14.221], [5.063, 1.052, 13.644], [7.565, 9.588, 8.951], [6.233, 4.165, 5.52], [0.191, 7.74, 12.074], [6.339, 5.727, 5.85], [6.504, 0.295, 8.725], [4.998, 0.628, 9.194], [1.014, 9.081, 11.73], [2.498, 0.951, 5.835], [7.126, 8.416, 7.932], [6.422, 2.822, 6.388], [9.533, 4.225, 5.625], [9.568, 5.386, 11.868], [5.508, 7.346, 9.734], [2.601, 8.73, 11.691], [4.727, 9.9, 10.238], [5.906, 7.376, 8.162], [1.644, 3.134, 19.17], [8.732, 2.906, 19.38], [1.461, 9.665, 17.868], [8.528, 7.022, 23.036], [4.948, 7.99, 19.334], [1.524, 8.276, 21.452], [3.3, 9.546, 19.81], [1.528, 0.302, 21.647], [3.277, 9.688, 21.936], [5.027, 8.276, 21.454], [8.362, 0.357, 14.85], [10.28, 5.872, 23.46], [3.277, 3.066, 23.407], [8.527, 5.55, 21.65], [10.277, 8.312, 23.409], [5.026, 3.026, 21.45], [6.773, 3.064, 23.406], [6.777, 8.315, 23.411], [3.278, 0.625, 23.46], [2.196, 2.008, 17.338], [3.317, 4.239, 19.829], [4.922, 9.411, 17.849], [3.278, 4.437, 21.936], [10.277, 9.687, 21.938], [9.236, 9.112, 14.492], [6.392, 7.22, 14.73], [10.278, 3.064, 23.405], [6.776, 0.625, 23.465], [1.528, 3.027, 21.451], [6.782, 9.376, 19.69], [6.676, 4.57, 15.012], [3.278, 5.875, 23.463], [-0.03, 6.977, 18.945], [8.526, 8.277, 21.454], [5.029, 0.301, 21.646], [6.805, -0.05, 17.849], [3.171, 7.115, 19.086], [5.026, 5.551, 21.647], [10.283, 4.281, 19.708], [6.777, 9.687, 21.94], [5.21, 4.147, 17.747], [1.529, 7.022, 23.034], [6.699, 5.461, 18.321], [5.283, 1.434, 18.051], [4.814, 2.986, 19.392], [8.526, 0.3, 21.651], [1.404, 1.647, 14.639], [5.028, 1.772, 23.034], [1.52, 4.511, 17.639], [8.527, 1.773, 23.036], [5.027, 7.022, 23.036], [6.776, 5.876, 23.46], [10.242, 6.691, 16.05], [3.309, 0.325, 18.116], [10.262, 3.89, 15.932], [10.278, 0.625, 23.461], [1.528, 1.774, 23.034], [10.179, 9.389, 19.848], [6.746, 3.945, 19.833], [1.543, 8.178, 19.342], [6.776, 4.438, 21.935], [8.125, 1.113, 18.85], [10.278, 4.438, 21.935], [10.09, 0.415, 16.14], [3.192, 1.732, 19.591], [6.728, 6.79, 19.79], [8.598, 7.96, 19.342], [1.53, 5.552, 21.644], [10.105, 5.26, 17.46], [3.273, 8.316, 23.406], [8.526, 3.026, 21.452], [1.584, 3.332, 15.831], [7.44, 2.096, 12.042], [4.894, 8.264, 15.807], [5.473, 6.937, 17.518], [8.429, 7.634, 15.691], [4.198, 5.855, 13.302], [8.58, 9.177, 17.733], [9.01, 1.549, 13.322], [8.275, 4.076, 17.785], [1.398, 10.046, 15.294], [0.026, 1.866, 19.098], [6.8, 9.492, 15.931], [10.046, 0.161, 18.202], [7.872, 2.284, 10.17], [0.449, 1.721, 12.919], [6.123, 3.008, 16.08], [7.317, 4.028, 12.282], [6.13, 5.718, 13.362], [8.29, 6.566, 17.732], [4.632, 1.994, 14.852], [2.602, 1.632, 11.114], [7.508, 1.379, 16.357], [3.302, 10.18, 16.087]]}, "run_times": ["melt and quench of 2 cells with the learned potential PET-MAD, 64 runs (166 atoms): 2,159 to 4,455 s each on 4 vCPUs (AMD EPYC, Intel Xeon).", "r²SCAN relaxation, 127 runs (166 atoms): 387 to 5,953 s each on 16 vCPUs (AMD EPYC, Intel Xeon).", "HSE06 single point, 4 runs (166 atoms): 468 to 1,099 s each on 16 vCPUs (AMD EPYC, Intel Xeon)."]}